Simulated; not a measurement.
{"formula": "AuSbP2F12", "space_group": "P2_1/c", "property": "Mössbauer parameters", "of": {"nucleus": "197Au"}, "method": {"name": "r²SCAN+rVV10", "program": "dft", "known_error": "Those of linear gold(I) were 11 to 38% too small, and those of square-planar gold(III) up to 1.9 mm/s off, most of all where the measured one is near zero."}, "notes": ["Spin–orbit coupling is left out, which can move the gradients at and beside Au and Sb. In our tests it moved some heavy elements' by next to nothing, and Bi's in Bi₂Se₃ by over half.", "The line was fitted to shifts from −1.47 to +2.45 mm/s, so one outside that range may be further off.", "The remaining notes are on the crystal's structure and ground state.", "In a crystal of molecules, the gap in r²SCAN+rVV10 was typically 35 to 45% narrower than by G₀W₀ in our tests.", "With spin–orbit coupling a gap in r²SCAN+rVV10 is usually too narrow, so it needn't be nearer the real one than the gap without."], "values": {"sites": {"Au": {"isomer_shift_mm_per_s": null, "quadrupole_splitting_mm_per_s": -7.88, "Vzz_1e21_V_per_m2": -74.2, "asymmetry": 0.08, "Vzz_axis": "towards a neighbouring P"}}}, "structure": {"cell": {"a": 8.04, "b": 8.63, "c": 7.988, "beta": 118.63}, "sites": [["Au", "2a", 0, 0, 0], ["Sb", "2c", 0, 0, 0.5], ["P", "4e", 0.3184, 0.0272, 0.159], ["F", "4e", 0.1413, 0.6067, 0.9024], ["F", "4e", 0.1613, 0.1743, 0.5519], ["F", "4e", 0.1664, 0.5805, 0.2449], ["F", "4e", 0.4042, 0.1122, 0.351], ["F", "4e", 0.4135, 0.1113, 0.0585], ["F", "4e", 0.4306, 0.6251, 0.7163]], "relaxed_in": "r²SCAN+rVV10", "starting_structure": "a calculated one from the Materials Project"}, "ground_state": {"method": "r²SCAN+rVV10", "program": "dft", "energy_above_hull_meV_per_atom": 111, "magnetic_order": "none"}, "notes_on_the_results": {"notes": ["The parameters are for atoms at rest. Velocities are for the γ ray of 77.3 keV. The splitting has the sign of eQVzz, for the ground level's tabulated quadrupole moment Q of +547 mb (Stone, IAEA, INDC(NDS)-0833, 2021).", "At Au the isomer shift comes out as +3.64 mm/s.", "By Löwdin's projections in the DFT code, Au's d orbitals hold 9.65 electrons, and dxy + dx²−y² − (dxz + dyz)/2 − dz² is +0.25, with z along the axis of Vzz. These counts move charge from anions to cations, so they compare only between sites with like neighbours, and to about 0.03 electron. A positive imbalance makes Vzz more positive, but uneven p orbitals, which aren't counted, often outweigh it.", "The isomer shift is against a source in Pt, from the density at the nucleus by a straight line that is fitted to the measured shifts of 12 sites. It misses those by nearly a fifth of their range, so the shift isn't given as a value."]}, "run_times": {"this_property": ["r²SCAN+rVV10 single point with electric field gradients (32 atoms, 90 k-points): 69 s on 4 vCPUs (Intel Xeon).", "r²SCAN+rVV10 single point (32 atoms, 90 k-points): 46 s on 16 vCPUs (Intel Xeon).", "Together these used 17 vCPU-minutes."]}}